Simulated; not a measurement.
{"film": "WSi2", "face": "tetragonal WSi₂(112)", "precursor": "WCl6", "co_reactants": ["SiH2Cl2"], "about": "A calculated cycle of thermal atomic layer deposition (ALD), in growth on one face of the film itself, so it says nothing of nucleation on another material. Its values are calculated, and use a measurement only where they say so. The precursor and the process may never have been tried, and volatility wasn't calculated. * marks an adsorbed species, (g) a gas and (s) a solid. Formulas show which atoms are joined, and no multiple bonds.", "caveat": "In rev-vdW-DF2's tests of this slab with Cl, CO and an adatom, a finer k-mesh than the energies' moved an energy of adsorption by up to 0.005 eV (0.3%), a wider cell (where the site was the same) by 0.04 eV (2.4%), and more held layers by 0.09 eV (5.5%), where the percentages are of those energies' mean size. Its outer atoms shift off their symmetric places, in patterns that lie within 0.02 eV a cell of one another. The film is taken to be this form of the crystal, though it may grow in another, or be amorphous.", "series": ["Thermal ALD on tetragonal WSi₂(112) with SiH2Cl2, in which the metal's precursor changes", "Thermal ALD on tetragonal WSi₂(112) from WCl6, in which the co-reactant changes", "Thermal ALD from WCl6 and SiH2Cl2, in which the film or its face changes"], "conditions": "WCl6 at 10 Pa for 2 s, then SiH2Cl2 at 100 Pa for 10 s, each followed by 5 s in vacuum.", "method": {"slab": "The slab was cut from the crystal at rev-vdW-DF2's lattice (a = 3.226, c = 7.858 Å), and is 8.4 Å thick, with its lowest 57% of atoms held and Si outermost. In rev-vdW-DF2 it had the lowest surface energy of 19 endings of 9 low-index faces that aren't polar, each in its smallest cell, at chemical potentials midway between those of the film's equilibria with its two neighbouring solids.", "dft": "Plane-wave PAW DFT in our DFT code. Each adsorbed fragment and each step was calculated alone on a slab about 11 to 14 Å wide. Learned potentials proposed poses and paths, and rev-vdW-DF2 gave the structures and the adsorbates' harmonic vibrations. r²SCAN+rVV10, optB88-vdW and RPBE are single points on those. optB88-vdW is close kin to rev-vdW-DF2, so their agreement shows little. RPBE has no dispersion, and can leave a molecule unbound on those structures, which acts as a false barrier to its landing, so its kinetics means little for bulky precursors.", "network": "The steps were listed by rule: the loss of each ligand, the scissions of small fragments, chosen transfers of H and of ligands, and the ways to volatile products. A step outside that list may be faster. A metal complex or silane that any of our cycles doses is taken only in the pose in which it lands, even where a step makes it on the face. Some have a form that is lower by 0.2 to about 2 eV, so such a step can be far too slow.", "rates": "Harmonic transition-state theory, on the adsorbates' own modes less a saddle's lowest, with those under 50 cm⁻¹ raised to that, and ideal gases with their full entropy. There's no tunnelling, and equivalent paths count once. Diffusion and a molecule's landing in its adsorbed state are assumed to have no barrier. An atom joins or leaves a solid, with no barrier, as a bare adatom. On a flat face a lone one usually lies well above the solid, so the last ligand may leave more easily at a real step or island. A metal atom can also do so with one of the face's O, as at a kink, and in a further run with one halogen. Either can give etching, which may or may not be real. Where DFT's layers of a compound film's own elements, or of Al or Zn, gather into islands, atoms also pass straight between those and the solids, which can speed etching as well as growth, though a step's values are a lone adatom's. Other atoms first have to leave theirs.", "simulation": "Our own mean-field rate equations, with 15 sites a nm² and nothing fitted to measurements, ran from the clean face for up to 100 cycles. Residues can go on building up for thousands, so even a growth that isn't marked as still changing may later fall, or stop. By-products never return, one with a metal, Si or B but no C or H leaves no faster than its vapour pressure in that functional allows (where it isn't also a reactant, and the calculated solids and 100 Pa of O2 can make it up; RPBE's is often many powers of ten above the others', and can give false etching), and the face keeps its structure. In a cycle, residues stay on top and block the face, and a solid that their chemical potentials favour is only noted. The precursor was also run by itself, on the steps that all its cycles on this face share, and once more with its metal's carbides, nitrides, oxides and phosphides free to grow and one atomic layer of the film within reach. Any carbon of its own can also become graphite, with no barrier, in a third such run, and in no other. In those three its own O, and its N except on a nitride, are crowded as its other fragments are. No other solid has a surface of its own, so the model can miss the growth of an oxide that ends a real window. The cycles ended sooner only where they repeated exactly, or were very slow to integrate. Any others are marked as still changing if their deposit varied by over 5% plus 0.005 atoms a nm² in the last 30, unless they swing. A swing's mean can depend on the time steps. The metal and each calculated compound of the film's two elements can grow, with no barrier to nucleation or to mixing, though a bare metal atom reaches a compound only through its pure solid, and one atomic layer of the earlier film can react in each cycle, or in the whole of a reactant's run by itself. Many windows rest on that depth. Si or B that nothing takes up stays adsorbed, so its dose limits itself by assumption. Bare foreign adatoms that are under 1e-20 a site name no solid, unless the face also holds islands of them, or bare carbon chains.", "crowding": "A fragment's binding weakens as in DFT's layers of it, or of one with the same two or more atoms other than H, and steeply beyond the densest, which a small cell can make too sharp for a large ligand. Any other, and NH3, is raised by the layer's spreading pressure times its van der Waals footprint, and if it's volatile by at most its binding. Any attraction in DFT's layers is left out, unless single atoms gather into islands. A gas with a calculated vapour pressure counts as volatile above 1e-4 Pa, a sharp switch that can itself start or stop the growth. Only this cycle's own layers lend their curves, so another cycle on this face may crowd the same fragment differently. A molecule that may lie on top of the layer takes almost no room, so one that evaporates slowly can pile up past a layer. A metal complex's saddle is raised as its reactants are, and any other by the mean of its two sides. There are no hydrogen bonds between unlike species, so NH3 and H2O are hindered too much. In 5678 of our rev-vdW-DF2 calculations of a fragment or a saddle in a layer of another, made after this rule was chosen, the mean rise was 0.52 eV, and 0.80 eV by this rule, whose mean error was 0.50 eV (77% of the rises' mean size). 40% of those layers were of O, CO, Cl or F, and 75% on pure metals. A full layer can jam, since a step's products need their whole size in it, which can give a false lack of growth. Growth can be very sensitive to those sizes: making one residue 7% smaller cut one cycle's a hundredfold, and giving fragments that differ only in H their own sizes, in place of one, moved some onsets by over 200 K, in several functionals alike. The model also assumes that H crowds only H, that bare metal atoms crowd only each other, that a co-reactant's own O, N, halogen, Si, B, Al or Zn species crowd only each other (but for O beside a halide or oxide precursor), and that all the rest crowd each other. In DFT's layers those groups do crowd each other. The assumption stands in for a real layer's defects and for reactions on top of it, so the groups' amounts can add up to more than a real face holds. One further run has a single group."}, "checks_against_measurements": ["This model missed our pass mark against published processes (70% of each outcome right, and temperatures within 50 K, better than guessing their median and 75% in order). So did an earlier version, whose cases guided its changes. It ran at its own doses, on flat faces, and is fitted to no case, but wasn't built blind to any. Growth counted, self-limited or not, at any temperature that the paper tried, unless one foreign solid stayed favoured. The figures are rev-vdW-DF2's. Its new cases are too few for a pass. Of 6 processes that grew the metal, it grew it in 3, but all of those are just old cases with one more dose. In 6 that grew an oxide or a nitride, it grew no metal, but nothing else either. For 7 precursors, its temperatures of decomposition were a mean 219 K from the published ones (42% of the absolute temperature; +162 K with its sign), or 120 K (23%; +40 K) if their carbon can become graphite, against 85 K for guessing their median. Many of the published ones are only upper bounds, and one is disputed. On the old cases, which are no test of the changes, it grew the metal in 19 of the 24 that did (RPBE in 4, and rev-vdW-DF2 in 2 if every adsorbate crowds every other), and wrongly in 3 of the 11 that didn't. It was off by 78 K (16%; +58 K) in 18 lowest reported temperatures of growth, against 47 K for guessing, and by 267 K (50%; +255 K) in 8 of decomposition, or 126 K (24%; +37 K) with graphite, against 86 K. Temperatures outside 50 to 650 °C count as those ends, and without graphite 9 of the 15 precursors didn't decompose below 650 °C. Most of the processes that grew the metal burn the ligands of Ru, Rh or Ir, and none confirms the model's growth from a chloride, or of a silicide or an aluminide.", "Against the tabulated enthalpies of 26 whole reactions of 12 precursors (halides, carbonyls and RuO₄), for each molecule of precursor, the mean absolute error was 1.57 eV (47% of the mean size) in rev-vdW-DF2, 1.59 (47%) in r²SCAN+rVV10, 1.94 (57%) in optB88-vdW and 1.76 (52%) in RPBE. Every one was too far uphill in every method, so the methods' spread doesn't show this error. VASP repeated three of them in all but RPBE, and was a further 0.05 to 0.36 eV uphill (2% to 13% of the error). In rev-vdW-DF2, 93 differences between them of over 0.3 eV (5.1 on average) were 15% off, and 95% had the right sign. So rev-vdW-DF2 missed our pass mark (0.5 eV and 15%). For 3 that burn two precursors' ligands, the mean absolute error was 5.53 eV (8.9% of the mean size) in rev-vdW-DF2, 4.46 (7.1%) in r²SCAN+rVV10, 5.67 (9.1%) in optB88-vdW and 4.88 (7.8%) in RPBE. So rev-vdW-DF2 missed our pass mark (the same).", "Against 15 barriers of small molecules on Ru, Rh, Ir and NiAl, derived from measurements (three are those of functionals that match molecular beams, one of them RPBE), the mean absolute error was 0.41 eV (46% of the mean size) in rev-vdW-DF2, 0.50 (55%) in r²SCAN+rVV10, 0.35 (39%) in optB88-vdW and 0.16 (18%) in RPBE. On average rev-vdW-DF2 put the 7 from the gas 0.56 eV (77%) too low, the 5 splittings on the surface 0.29 eV (31%) too low and the 3 recombinations 0.28 eV (22%) too high. In rev-vdW-DF2, 29 differences between them of over 0.2 eV (0.87 on average) were 58% off, and 86% had the right sign. So rev-vdW-DF2 missed our pass mark (0.2 eV and 25%, with differences under 50% off and 85% right in sign). RPBE met it. Trends between faces are barely tested. No measured case had a halogen, a precursor or a large ligand, or was on Mo or a silicide.", "Against 9 binding energies of H, O and small molecules on Ru, Rh and Ir, derived from measurements, the mean absolute error was 0.33 eV (29% of the mean size) in rev-vdW-DF2, 0.49 (43%) in r²SCAN+rVV10, 0.33 (29%) in optB88-vdW and 0.29 (25%) in RPBE. In rev-vdW-DF2, all of them were too strong. RPBE's error is mostly that of NH₃ and two alkanes, which it binds too weakly or not at all. In rev-vdW-DF2, 7 differences between them of over 0.2 eV (0.61 on average) were 25% off, and 100% had the right sign. So rev-vdW-DF2 missed our pass mark (0.2 eV and 25%, with differences under 50% off and 85% right in sign). Trends between faces are barely tested. No measured case had a halogen, a precursor or a large ligand, or was on Mo or a compound."], "this_network": {"fragments": 27, "steps": {"with a saddle": 29, "with no saddle on their lowest proposed path": 3, "with an estimated top": 2, "dropped, since a fragment of theirs falls apart by itself": 1}, "layers": 7}, "how_steps_are_given": "Each functional's list is the reaction energy and the barrier (electronic, in eV), and log10 of the rate constant per second at 200, 300 and 400 °C. All are for the bare face, and count from reactants that lie apart, so crowding changes them. A rate is the constant times each reactant's coverage, and a landing's is for one site at its dose's pressure. The bonds and the prefactor are rev-vdW-DF2's, and the prefactor goes with the electronic barrier at 300 °C. The lists of fastest steps rank only scissions, chosen transfers and desorption, and not additions or most other reverse steps, which may be faster.", "cycle": {"simulation": "rev-vdW-DF2's at 400 °C", "outcome": "self-limited growth; a dose converts or removes nearly all of the main solid within reach, so the amounts may depend on that assumed depth", "its last cycle's balance for each W atom, to two figures, without traces but with side reactions, which an endless supply of gas can make huge": "41 WCl6(g) + 230 SiH2Cl2(g) → WSi2(s) + 38 WCl5(g) + 2.6 WCl4(g) + 7.7 SiCl4(g) + 3.5 SiHCl3(g) + 210 SiCl2(g) + 3.8 Cl2(g) + 210 H2(g) + 26 HCl(g)", "doubt": "For its gases to leave at 400 °C, the model's crowding has to weaken their binding: Cl2's by at least 2.6 eV and WCl4's by at least 2.9 eV. On a real face they may stay, or react in another way.", "route": "One closed route along that cycle's net flows, for one unit of WSi2. Others run beside it, so its net reaction needn't be the balance.", "net": {"reaction": "WCl6(g) + 5 SiH2Cl2(g) → WSi2(s) + 3 SiCl2(g) + 10 HCl(g)", "electronic energy, and free energy at 200, 300 and 400 °C with each gas at 1 bar, in eV": {"rev-vdW-DF2": [7.27, 2.36, 1.4, 0.45], "r²SCAN+rVV10": [8.37, 3.45, 2.5, 1.55], "optB88-vdW": [8.22, 3.31, 2.35, 1.4], "RPBE": [6.7, 1.78, 0.83, -0.12]}, "agreement": "The functionals agree on the sign at 300 °C, where they differ by up to 1.67 eV, or 94% of its mean size.", "by_other_methods": {"about": "Enthalpy at 298 K, partly from measurement. The gases and the solid's free atoms are in each method, in Gaussians, with rev-vdW-DF2's vibrations. The atoms condense by their elements' measured enthalpies of sublimation (CRC Handbook, 2000), and a compound forms from its elements in rev-vdW-DF2. It has no spin–orbit coupling, whose lowering of a heavy atom would put deposition further downhill. No rate or simulation uses it. Against the tabulated enthalpies of 12 reductions of gaseous halides and oxides by H₂, the mean absolute error was 0.46 eV (20% of the mean size) in ωB97M-V, 0.55 (23%) in ωB97M(2) and 0.35 (15%) in CCSD(T). So ωB97M-V missed our pass mark (0.5 eV and 15%). On the 26 reactions by which the slabs' methods were checked, the mean absolute error was 0.72 eV (21% of the mean size) in ωB97M-V, 0.85 (25%) in ωB97M(2) and 0.32 (9.4%) in CCSD(T). On the 3 that burn ligands, the mean absolute error was 1.68 eV (2.7% of the mean size) in ωB97M-V, 1.68 (2.7%) in ωB97M(2) and 0.32 (2.1%) in CCSD(T) (on the 1 that gave a value). No scored case had Rh or Ir.", "enthalpy_at_25_°C_eV": {"CCSD(T)": 6.09, "ωB97M-V": 5.79, "ωB97M(2)": 6.65}}}, "doses": [{"dose": "WCl6", "sum": "WCl6(g) → W(s) + 6 Cl*", "steps": [{"step": "WCl6(g) → WCl6*", "rev-vdW-DF2": [-2.27, 0.0, 3.6, 3.6, 3.5], "r²SCAN+rVV10": [-2.83, 0.0, 3.6, 3.6, 3.5], "optB88-vdW": [-2.41, 0.0, 3.6, 3.6, 3.5], "RPBE": [-1.3, 0.0, 3.6, 3.6, 3.5]}, {"step": "WCl6* → WCl5* + Cl*", "rev-vdW-DF2": [-1.6, 0.03, 12.2, 12.3, 12.3], "r²SCAN+rVV10": [-1.64, 0.01, 12.4, 12.4, 12.4], "optB88-vdW": [-1.46, 0.02, 12.3, 12.4, 12.4], "RPBE": [-1.09, 0.0, 12.9, 12.9, 12.8], "bonds_at_the_saddle": "W–Cl 3.24 Å", "log10_prefactor": 12.5}, {"step": "WCl5* → WCl2* + 3 Cl*", "note": "In DFT further bonds parted beyond its top. No minimum was found for WCl4*, whose pieces stand for it.", "rev-vdW-DF2": [-3.22, 0.1, 11.9, 12.1, 12.2], "r²SCAN+rVV10": [-3.45, 0.07, 12.1, 12.3, 12.4], "optB88-vdW": [-3.14, 0.08, 12.0, 12.2, 12.3], "RPBE": [-3.73, 0.0, 13.0, 13.1, 13.1], "bonds_at_the_saddle": "W–Cl 3.26 Å", "log10_prefactor": 12.9}, {"step": "WCl2* → WCl* + Cl*", "rev-vdW-DF2": [-0.38, 0.02, 12.2, 12.3, 12.3], "r²SCAN+rVV10": [-0.39, 0.02, 12.2, 12.3, 12.3], "optB88-vdW": [-0.41, 0.01, 12.4, 12.4, 12.4], "RPBE": [-0.55, 0.0, 12.8, 12.7, 12.7], "bonds_at_the_saddle": "W–Cl 2.98 Å", "log10_prefactor": 12.5}, {"step": "WCl* → W* + Cl*", "rev-vdW-DF2": [0.96, 1.38, -2.3, 0.3, 2.1], "r²SCAN+rVV10": [1.02, 1.53, -3.9, -1.0, 1.0], "optB88-vdW": [0.95, 1.37, -2.2, 0.3, 2.1], "RPBE": [0.99, 1.49, -3.5, -0.7, 1.2], "bonds_at_the_saddle": "W–Cl 3.04 Å", "log10_prefactor": 12.4}, {"step": "W* → W(s)", "reaction_energy_eV": {"rev-vdW-DF2": -1.45, "r²SCAN+rVV10": -1.53, "optB88-vdW": -1.44, "RPBE": -1.31}}]}, {"dose": "SiH2Cl2", "sum": "W(s) + 5 SiH2Cl2(g) + 6 Cl* → WSi2(s) + 3 SiCl2(g) + 10 HCl(g)", "steps": [{"step": "SiH2Cl2(g) → SiH2Cl2*", "times": "5", "rev-vdW-DF2": [-0.38, 0.0, 4.9, 4.9, 4.8], "r²SCAN+rVV10": [-0.39, 0.0, 4.9, 4.9, 4.8], "optB88-vdW": [-0.46, 0.0, 4.9, 4.9, 4.8], "RPBE": [0.18, 0.18, -0.2, 0.4, 0.8]}, {"step": "SiH2Cl2* → SiHCl2* + H*", "times": "5", "rev-vdW-DF2": [-1.25, 0.25, 10.0, 10.3, 10.5], "r²SCAN+rVV10": [-1.42, 0.3, 9.5, 9.9, 10.1], "optB88-vdW": [-1.23, 0.33, 9.2, 9.6, 9.9], "RPBE": [-1.22, 0.31, 9.3, 9.7, 10.0], "bonds_at_the_saddle": "Si–H 1.57 Å", "log10_prefactor": 12.5}, {"step": "SiHCl2* → SiCl2* + H*", "times": "5", "rev-vdW-DF2": [-0.33, 0.55, 6.8, 7.7, 8.4], "r²SCAN+rVV10": [-0.42, 0.65, 5.7, 6.8, 7.6], "optB88-vdW": [-0.25, 0.62, 6.1, 7.1, 7.9], "RPBE": [-0.14, 0.63, 6.0, 7.1, 7.8], "bonds_at_the_saddle": "Si–H 1.64 Å", "log10_prefactor": 12.6}, {"step": "SiCl2* → SiCl* + Cl*", "times": "2", "rev-vdW-DF2": [-0.26, 0.29, 9.4, 10.0, 10.4], "r²SCAN+rVV10": [-0.29, 0.36, 8.8, 9.4, 9.9], "optB88-vdW": [-0.25, 0.33, 9.1, 9.7, 10.1], "RPBE": [-0.37, 0.32, 9.1, 9.7, 10.1], "bonds_at_the_saddle": "Cl–Si 2.30 Å", "log10_prefactor": 12.6}, {"step": "SiCl2* → SiCl2(g)", "times": "3", "rev-vdW-DF2": [2.21, 2.21, -5.4, -1.5, 1.2], "r²SCAN+rVV10": [2.61, 2.61, -9.7, -5.1, -1.8], "optB88-vdW": [2.17, 2.17, -5.0, -1.2, 1.4], "RPBE": [1.48, 1.48, 2.4, 4.9, 6.7], "log10_prefactor": 17.9}, {"step": "SiCl* + H* → HCl* + Si*", "times": "2", "rev-vdW-DF2": [1.27, 1.53, -1.7, 1.0, 2.9], "r²SCAN+rVV10": [1.5, 1.88, -5.5, -2.1, 0.2], "optB88-vdW": [1.37, 1.62, -2.7, 0.2, 2.2], "RPBE": [1.23, 1.54, -1.9, 0.9, 2.8], "bonds_at_the_saddle": "Si–Cl 2.89 Å, Cl–H 1.54 Å", "log10_prefactor": 14.4}, {"step": "Cl* + H* → HCl*", "times": "8", "rev-vdW-DF2": [1.84, 2.05, -8.0, -4.3, -1.7], "r²SCAN+rVV10": [2.06, 2.28, -10.4, -6.3, -3.4], "optB88-vdW": [1.88, 2.12, -8.8, -5.0, -2.3], "RPBE": [1.83, 2.1, -8.6, -4.8, -2.1], "bonds_at_the_saddle": "Cl–H 1.46 Å", "log10_prefactor": 13.7}, {"step": "HCl* → HCl(g)", "times": "10", "rev-vdW-DF2": [0.27, 0.27, 11.5, 11.9, 12.1], "r²SCAN+rVV10": [0.29, 0.29, 11.3, 11.7, 12.0], "optB88-vdW": [0.3, 0.3, 11.2, 11.6, 11.9], "RPBE": [-0.02, 0.0, 13.0, 13.1, 13.1], "log10_prefactor": 14.2}, {"step": "1/2 W(s) + Si* → 1/2 WSi2(s)", "times": "2", "reaction_energy_eV": {"rev-vdW-DF2": -0.52, "r²SCAN+rVV10": -0.62, "optB88-vdW": -0.48, "RPBE": -0.51}}]}]}, "competing_reactions": {"fastest_steps_of_each_reactant_and_ligand": {"WCl6*": [{"step": "WCl6* → WCl5* + Cl*", "values": "as above"}, {"step": "WCl6* + SiH3* → WCl5* + SiH3Cl*", "note": "Its lowest proposed path had no saddle. Any further barrier is the height of a pose on that path over the lowest one.", "rev-vdW-DF2": [-0.33, 0.17, 9.2, 9.5, 9.7], "r²SCAN+rVV10": [-0.21, 0.11, 9.8, 10.0, 10.1], "optB88-vdW": [-0.19, 0.28, 8.0, 8.5, 8.8], "RPBE": [0.21, 0.29, 7.9, 8.4, 8.7], "log10_prefactor": 11.0}, {"step": "WCl6* + Si* → WCl5* + SiCl*", "rev-vdW-DF2": [-1.02, 0.76, 4.7, 6.1, 7.1], "r²SCAN+rVV10": [-1.08, 0.78, 4.5, 6.0, 7.0], "optB88-vdW": [-0.95, 0.7, 5.4, 6.7, 7.6], "RPBE": [-0.5, 0.72, 5.1, 6.5, 7.4], "bonds_at_the_saddle": "W–Cl 4.19 Å, Cl–Si 2.25 Å", "log10_prefactor": 12.8}, {"step": "WCl6* → WCl6(g)", "rev-vdW-DF2": [2.27, 2.27, -7.6, -3.6, -0.8], "r²SCAN+rVV10": [2.83, 2.83, -13.6, -8.5, -5.0], "optB88-vdW": [2.41, 2.41, -9.2, -4.9, -1.9], "RPBE": [1.3, 1.3, 2.7, 4.9, 6.4], "log10_prefactor": 16.3}], "SiH2Cl2*": [{"step": "SiH2Cl2* → SiH2Cl2(g)", "rev-vdW-DF2": [0.38, 0.38, 12.2, 12.7, 13.0], "r²SCAN+rVV10": [0.39, 0.39, 12.1, 12.6, 12.9], "optB88-vdW": [0.46, 0.46, 11.4, 12.0, 12.4], "RPBE": [-0.18, 0.0, 13.0, 13.1, 13.1], "log10_prefactor": 16.0}, {"step": "SiH2Cl2* → SiHCl2* + H*", "values": "as above"}, {"step": "SiH2Cl2* → SiH2Cl* + Cl*", "rev-vdW-DF2": [-1.27, 0.48, 7.0, 7.9, 8.5], "r²SCAN+rVV10": [-1.41, 0.58, 6.0, 7.0, 7.7], "optB88-vdW": [-1.26, 0.49, 6.9, 7.8, 8.4], "RPBE": [-1.24, 0.61, 5.7, 6.8, 7.5], "bonds_at_the_saddle": "Cl–Si 2.17 Å", "log10_prefactor": 12.1}]}, "the_precursor_alone": {"about": "One dose and purge of the precursor on the clean face at 400 °C, in rev-vdW-DF2's simulation.", "gases_given_off_less_taken_up_per_nm2": {"WCl6(g)": -40, "WCl5(g)": 37, "SiCl2(g)": 6.7, "Cl2(g)": 4.3, "SiCl4(g)": 3.3, "WCl4(g)": 2.8}, "left_on_each_nm2": {"Cl*": 8.0}, "doubt": "For its gases to leave at 400 °C, the model's crowding has to weaken their binding: Cl2's by at least 2.6 eV and WCl4's by at least 2.9 eV. On a real face they may stay, or react in another way.", "one_of_its_routes": "WCl6(g) → WCl5(g) + 1/2 Cl2(g)", "steps": [{"step": "WCl6(g) → WCl6*", "values": "as above"}, {"step": "WCl6* → WCl5* + Cl*", "values": "as above"}, {"step": "WCl5* → WCl5(g)", "rev-vdW-DF2": [2.9, 2.9, -11.9, -6.7, -3.0], "r²SCAN+rVV10": [3.2, 3.2, -15.0, -9.3, -5.3], "optB88-vdW": [2.88, 2.88, -11.7, -6.5, -2.9], "RPBE": [1.32, 1.32, 5.0, 7.2, 8.8], "log10_prefactor": 18.8}, {"step": "2 Cl* → Cl2(g)", "times": "1/2", "note": "No minimum was found for Cl2*, whose pieces stand for it.", "rev-vdW-DF2": [4.8, 4.8, -35.3, -26.5, -20.4], "r²SCAN+rVV10": [5.24, 5.24, -40.0, -30.4, -23.7], "optB88-vdW": [4.87, 4.87, -36.0, -27.1, -20.9], "RPBE": [4.39, 4.39, -30.9, -22.9, -17.3], "log10_prefactor": 15.7}]}, "by_thermodynamics": {"about": "Each reactant's most favourable overall reaction by itself or with the film, whatever its rate, among the calculated solids and this network's gases, by rev-vdW-DF2's free energy at 300 °C.", "WCl6": {"reaction": "3/4 WSi2(s) + WCl6(g) → 7/4 W(s) + 3/2 SiCl4(g)", "electronic energy, and free energy at 200, 300 and 400 °C with each gas at 1 bar, in eV": {"rev-vdW-DF2": [-2.45, -2.86, -2.95, -3.03], "r²SCAN+rVV10": [-2.82, -3.24, -3.32, -3.4], "optB88-vdW": [-2.51, -2.92, -3.01, -3.09], "RPBE": [-2.68, -3.1, -3.18, -3.26]}, "agreement": "The functionals agree on the sign at 300 °C, where they differ by up to 0.37 eV, or 12% of its mean size."}, "SiH2Cl2": {"reaction": "SiH2Cl2(g) → 1/2 Si(s) + 1/2 SiCl4(g) + H2(g)", "electronic energy, and free energy at 200, 300 and 400 °C with each gas at 1 bar, in eV": {"rev-vdW-DF2": [-0.11, -0.29, -0.31, -0.35], "r²SCAN+rVV10": [-0.09, -0.27, -0.3, -0.33], "optB88-vdW": [-0.08, -0.26, -0.29, -0.32], "RPBE": [0.05, -0.13, -0.16, -0.19]}, "agreement": "The functionals agree on the sign at 300 °C, where they differ by up to 0.15 eV, or 57% of its mean size."}}, "decomposition_in_the_gas": {"method": "Single points in Gaussian bases in our DFT code, on PBE0-D3(BJ) structures, for the single steps that a search with the learned potential OrbMol-v2 found likeliest. Saddles have transition-state theory's rates, and bonds that break without one a ceiling, from rejoining at every collision. The rates are for 10 Pa of the vapour in 100 Pa of N2, and are forward ones alone, so less is lost where the products rejoin. Surfaces, chains and routes of several steps aren't counted, and can be far faster. Against 5 measured rates of silanes' and aluminium alkyls' eliminations at high pressure, the rates were off by a mean factor of 18.1 in ωB97M-V, 19.8 in PBE0-D3(BJ) and 86.0 in r²SCAN-D4. As free-energy barriers, in ωB97M-V, 8 differences between them of over 0.2 eV (0.68 on average) were 29% off, and 100% had the right sign. So ωB97M-V missed our pass mark (tenfold, with differences under 50% off and 85% right in sign). No transition metal's rate was checked, nor the slowing at low pressure. These rates aren't in the simulation.", "WCl6": {"fastest_at_400_°C": "WCl6 → WCl5 + Cl", "log10 of a ceiling on the calculated channels' forward rate per second at 200, 300 and 400 °C": {"ωB97M-V": [-2.4, 0.5, 2.3], "PBE0-D3(BJ)": [-5.5, -1.7, 0.7], "r²SCAN-D4": [-8.5, -4.0, -1.0], "ωB97M(2)": [-4.7, -1.1, 1.1], "CCSD(T)": [-3.7, -0.4, 1.6]}}, "SiH2Cl2": {"fastest_at_400_°C": "SiH2Cl2 → SiHCl + HCl", "log10 of the calculated channels' forward rate per second at 200, 300 and 400 °C": {"ωB97M-V": [-18.9, -13.3, -9.4], "PBE0-D3(BJ)": [-17.4, -12.1, -8.4], "r²SCAN-D4": [-18.2, -12.7, -8.9], "ωB97M(2)": [-19.7, -14.0, -10.0], "CCSD(T)": [-19.3, -13.6, -9.7]}}}}, "simulated_growth": {"about": "Simulated every 25 °C. Growth is the metal's atoms a nm² in the last cycle, and counts from 0.15. It's unlimited, as in chemical vapour deposition, if it's over 30 or if a dose of the precursor by itself still deposits over a quarter as much after 200 to 1,900 s of it, on the shared steps, which lack any traps or routes that this cycle's add. That deposit may then still be changing, by tenfold or more. What one reactant deposits otherwise is named at about that share, and etching is a net loss of the metal. Such rates assume an endless supply of gas. Self-limited growth needn't be saturated, since the cycle may clear the residues that stop a reactant by itself. A window is where growth is self-limited, the metal's share of the deposit is within 9 at.% of the film's, the precursor doesn't go on depositing with its residues, and no foreign solid is named. One is named only if it's favoured at the end of every dose (in unlimited growth, of the precursor's), among the elements and the incomplete set of compounds, nearly all binary, that were calculated. The face also has to hold over one atom a nm² of each of its foreign elements, even if only in whole ligands, so a solid may be favoured within a window too. Of several, the one that gains most for each of its atoms is named, though another may be more stable. All four functionals put every checked deposition from a halide, a carbonyl or RuO4 too far uphill, by about half of its enthalpy's mean size, so a lack of growth, or etching, may be false even where they agree.", "doubt": "Up to 400 °C the film is etched as WCl5 in only some functionals (325 °C in RPBE), so that may be their error. Up to 400 °C the film is etched as WCl4 in only some functionals (350 to 400 °C in RPBE), so that may be their error. Whether the film grows up to 400 °C in rev-vdW-DF2 is reversed if a metal atom can join or leave the film with one halogen, as at a kink. In rev-vdW-DF2 at 350 to 400 °C a dose converts or removes nearly all of the main solid in the one layer within reach, so with a deeper reach it might go on. Near or below the simulated amounts of Cl* and Si*, DFT's layers rebuild the face or react, so their saturation is unsure, and a real face may go on reacting. Whether rev-vdW-DF2 has a window rests on which adsorbates are assumed to crowd each other.", "rev-vdW-DF2": {"outcomes": {"50 °C": "no growth of WSi2, with solid WCl4 favoured", "75 °C": "no growth of WSi2, with solid WCl2 favoured", "100 °C": "no growth of WSi2, with solid WCl4 favoured", "125 to 175 °C": "no growth of WSi2, with solid WCl3 favoured", "200 to 325 °C": "no growth of WSi2", "350 °C": "no growth of WSi2; a dose converts or removes nearly all of the main solid within reach, so the amounts may depend on that assumed depth", "375 to 500 °C": "self-limited growth; a dose converts or removes nearly all of the main solid within reach, so the amounts may depend on that assumed depth", "525 to 650 °C": "etching; a dose converts or removes nearly all of the main solid within reach, so the amounts may depend on that assumed depth"}, "°C": [100, 150, 200, 250, 300, 350, 400], "W in a cycle": [0, 0, 0, 0, 0, -0.0089, 1.1], "Si in a cycle": [0, 0, 0, 0, -0.0099, -0.018, 2.2], "W from the precursor alone": [0, 0, 0, 0, 0, -0.0059, -0.21], "where_the_film_loses_almost_only_Si,_which_can't_last": "50 to 75 °C", "at_350_°C_where_the_cycles_give_no_growth": {"left_on_each_nm2": {"Cl*": 4.9, "H*": 0.81, "SiCl3*": 0.79, "SiCl2*": 0.065}, "most_limiting_step": "SiCl3* + Cl* → SiCl4*, in the dose and purge of WCl6. Its barrier on the bare face is 1.95 eV. Made ten times faster both ways, it raises the growth a few cycles later from -0.0089 to 0.07, the most of 26 tried that pile up no residue. Over the last 20 of 200 more cycles the mean growth is 0.07 with that haste, and -0.0089 without."}}, "r²SCAN+rVV10": {"outcomes": {"50 °C": "no growth of WSi2, with solid WCl3 favoured", "75 °C": "no growth of WSi2, with solid WCl4 favoured", "100 to 175 °C": "no growth of WSi2, with solid WCl3 favoured", "200 °C": "no growth of WSi2, with solid WCl2 favoured", "225 to 400 °C": "no growth of WSi2", "425 °C": "no growth of WSi2; a dose converts or removes nearly all of the main solid within reach, so the amounts may depend on that assumed depth", "450 to 650 °C": "etching; a dose converts or removes nearly all of the main solid within reach, so the amounts may depend on that assumed depth"}, "°C": [100, 150, 200, 250, 300, 350, 400], "W in a cycle": [0, 0, 0, 0, 0, -0.033, -0.054], "Si in a cycle": [-0.12, 0, 0, 0, 0, -0.066, -0.11], "W from the precursor alone": [0, 0, 0, 0, 0, 0, -0.024], "still_changing_in_the_last_cycle": "125 °C", "where_the_film_loses_almost_only_Si,_which_can't_last": "75 to 100 °C", "at_400_°C_where_the_cycles_give_no_growth": {"left_on_each_nm2": {"Cl*": 5.0, "SiCl3*": 2.6, "H*": 1.0, "SiCl2*": 0.14}}}, "optB88-vdW": {"outcomes": {"50 °C": "no growth of WSi2", "75 to 175 °C": "no growth of WSi2, with solid WCl4 favoured", "200 to 350 °C": "no growth of WSi2", "375 °C": "no growth of WSi2; a dose converts or removes nearly all of the main solid within reach, so the amounts may depend on that assumed depth", "400 to 500 °C": "self-limited growth; a dose converts or removes nearly all of the main solid within reach, so the amounts may depend on that assumed depth", "525 °C": "no growth of WSi2; a dose converts or removes nearly all of the main solid within reach, so the amounts may depend on that assumed depth", "550 to 650 °C": "etching; a dose converts or removes nearly all of the main solid within reach, so the amounts may depend on that assumed depth"}, "°C": [100, 150, 200, 250, 300, 350, 400], "W in a cycle": [0, 0, 0, 0, 0, 0, 0.17], "Si in a cycle": [0, 0, 0, 0, 0, -0.0078, 0.34], "W from the precursor alone": [0, 0, 0, 0, 0, 0, -0.07], "still_changing_in_the_last_cycle": "75 °C", "at_375_°C_where_the_cycles_give_no_growth": {"left_on_each_nm2": {"Cl*": 4.9, "H*": 0.88}, "most_limiting_step": "SiCl3* + Cl* → SiCl4*, in the dose and purge of SiH2Cl2. Its barrier on the bare face is 1.95 eV. Made ten times faster both ways, it raises the growth a few cycles later from -0.013 to 0.13, the most of 28 tried that pile up no residue. Over the last 20 of 200 more cycles the mean growth is 0.13 with that haste, and -0.013 without."}}, "RPBE": {"outcomes": {"50 to 125 °C": "no growth of WSi2", "150 to 175 °C": "no growth of WSi2, with solid WCl2 favoured", "200 to 300 °C": "no growth of WSi2", "325 to 400 °C": "etching", "425 to 650 °C": "etching; a dose converts or removes nearly all of the main solid within reach, so the amounts may depend on that assumed depth"}, "°C": [100, 150, 200, 250, 300, 350, 400], "W in a cycle": [0, 0, 0, -0.0053, -0.13, -0.37, -2.1], "Si in a cycle": [-0.014, 0, 0, -0.011, -0.25, -0.73, -4.3], "W from the precursor alone": [0, 0, 0, 0, -0.045, "etches all within reach", "etches all within reach"], "where_the_film_loses_almost_only_Si,_which_can't_last": "100 to 125 °C", "at_300_°C_where_the_cycles_give_no_growth": {"left_on_each_nm2": {"Cl*": 4.8, "H*": 0.3}}}, "rev-vdW-DF2, if every adsorbate crowds every other": {"50 to 175 °C": "no growth of WSi2, with solid WCl4 favoured", "200 to 350 °C": "no growth of WSi2, with solid WCl3 favoured", "375 to 475 °C": "etching", "500 to 650 °C": "etching; a dose converts or removes nearly all of the main solid within reach, so the amounts may depend on that assumed depth"}, "rev-vdW-DF2, if a metal atom can join or leave the film with one halogen, as at a kink": {"50 °C": "no growth of WSi2", "75 to 100 °C": "etching", "125 to 650 °C": "etching; a dose converts or removes nearly all of the main solid within reach, so the amounts may depend on that assumed depth"}}, "one_simulated_cycle": {"about": "Cycle 48 of rev-vdW-DF2's simulation at 400 °C, on each nm². Only the largest amounts are given.", "doses": [{"dose": "WCl6", "gases_given_off_less_taken_up": {"WCl6(g)": -46, "WCl5(g)": 42, "SiCl2(g)": 14, "Cl2(g)": 4.3, "SiCl4(g)": 3.3, "WCl4(g)": 2.9, "HCl(g)": 0.18}, "left_after_its_purge": {"Cl*": 8.0}, "change_in_solids": {"W(s)": 6.1, "WSi2(s)": -5.0}}, {"dose": "SiH2Cl2", "gases_given_off_less_taken_up": {"SiH2Cl2(g)": -260, "H2(g)": 240, "SiCl2(g)": 230, "HCl(g)": 30, "SiCl4(g)": 5.3, "SiHCl3(g)": 4.0, "SiH3Cl(g)": 0.022}, "left_after_its_purge": {"Si*": 7.7, "Cl*": 3.8, "H*": 0.18}, "change_in_solids": {"W(s)": -6.1, "WSi2(s)": 6.1}}]}, "simulated_window_up_to_400_°C": {"rev-vdW-DF2": "375 to 400 °C", "r²SCAN+rVV10": "none", "optB88-vdW": "400 °C", "RPBE": "none", "agreement": "The functionals disagree on whether there is one.", "rev-vdW-DF2, if every adsorbate crowds every other": "none", "rev-vdW-DF2, if a metal atom can join or leave the film with one halogen, as at a kink": "none", "caveat": "Within rev-vdW-DF2's window, a long dose of the precursor by itself favours solid WCl3. It might go on decomposing on that solid, which the model can't show, so a real window may end far lower.", "solids_within_a_cycle": "At 400 °C rev-vdW-DF2 favours solid WCl3 after WCl6, by 0.10 eV an atom. The model keeps such atoms on top, for another dose to remove, so a real film may be less pure, or that solid."}}